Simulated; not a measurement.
{"formula": "Y6ZnSb2", "space_group": "P-62m", "property": "Bader charges", "method": {"name": "r²SCAN+rVV10, with Bader's analysis of the density", "program": "our DFT code", "known_error": "In our tests on over 100 crystals, our DFT code's and VASP's mean charges of an element differed by 0.01 e in the median, and by about 0.3 e at most, in perchlorates, where our DFT code's match a calculation with all the electrons."}, "notes": ["Sites are numbered by element in the order of the structure's list, and are given only where an element's atoms differ by 0.05 e or more.", "A Bader charge is not an oxidation state: in a salt it's usually smaller, and in an alloy it also counts how the atoms share the space.", "Our own script averages the atoms' charges, and gives any maximum of the density on a bond between two like atoms of a non-metal or metalloid to those atoms.", "Electrons between the atoms, as in an electride, count as an atom's unless the density has a maximum there.", "The values leave out spin–orbit coupling.", "The remaining notes are on the crystal's structure and ground state.", "r²SCAN+rVV10 can give a metal moments that are too large, or that the real one lacks, and can choose the wrong order."], "values": {"mean_charges_e": {"Y": 1.18, "Zn": -2.62, "Sb": -2.24}, "charges_of_unlike_sites_e": {"Y1": 1.22, "Y2": 1.14}, "mean_basin_volumes_Å3": {"Y": 21.1, "Zn": 36.1, "Sb": 43.0}}, "structure": {"cell": {"a": 8.203, "c": 4.271}, "sites": [["Y", "3f", 0.4104, 0, 0], ["Y", "3g", 0.7572, 0, 0.5], ["Zn", "1a", 0, 0, 0], ["Sb", "2d", "1/3", "2/3", 0.5]], "relaxed_in": "r²SCAN+rVV10", "starting_structure": "a calculated one from the Alexandria database"}, "ground_state": {"method": "r²SCAN+rVV10", "program": "our DFT code", "energy_above_hull_meV_per_atom": 0, "magnetic_order": "ferromagnetic"}, "run_times": {"this_property": ["Our DFT code, r²SCAN+rVV10 single point with Bader charges (9 atoms, 432 k-points, spin-polarised): 49 s on 16 vCPUs (AMD EPYC)."]}}